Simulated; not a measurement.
{"formula": "BaAs", "space_group": "P-6m2", "property": "effective masses", "method": {"name": "r²SCAN+rVV10 without spin–orbit coupling or phonons, as the bare bands' conductivity masses, averaged over each edge's carriers at 300 K", "program": "The DFT code and BoltzTraP2 26.3.1"}, "notes": ["A carrier's mass is the harmonic mean over directions.", "The distance to the next band is the least at one k-point, among the states within 0.1 eV of the edge."], "caution": "Some of these results are doubtful; see the notes after them.", "values": {"electron_mass_mₑ": 0.2, "electron_masses_by_direction_mₑ": {"in the ab plane": 0.7, "along c": 0.083}, "electron_density_of_states_mass_mₑ": 0.33, "effective_density_of_conduction_states_at_300_K_per_cm3": 4.8e+18, "conduction_bottom_at": "A", "distance_to_the_next_conduction_band_eV": 2.21, "hole_mass_mₑ": 1.0, "hole_masses_by_direction_mₑ": {"in the ab plane": 1.4, "along c": 0.67}, "hole_density_of_states_mass_mₑ": 3.2, "effective_density_of_valence_states_at_300_K_per_cm3": 1.4e+20, "valence_top_at": "M", "distance_to_the_next_valence_band_eV": 0.0}, "structure": {"cell": {"a": 5.155, "c": 6.227}, "sites": [["Ba", "1a", 0, 0, 0], ["Ba", "1d", "1/3", "2/3", 0.5], ["As", "2i", "2/3", "1/3", 0.2093]], "relaxed_in": "r²SCAN+rVV10", "starting_structure": "a calculated one from the Alexandria database"}, "ground_state": {"method": "r²SCAN+rVV10", "program": "dft", "energy_above_hull_meV_per_atom": 49, "magnetic_order": "none"}, "notes_on_the_results": {"notes": ["The gap of these bands, 0.48 eV, is well under HSE06's with spin–orbit coupling, 0.88, so a light band's mass is probably too light.", "The remaining notes are on the crystal's structure and ground state.", "Another structure of this formula, one built by analogy with a form of SrAs, in space group P-62m, lies 48 meV per atom below the crystal.", "In r²SCAN+rVV10, a gap as narrow as this crystal's is often half the real one, or less."], "on_the_method": {"known_error": "These bands' gap is far from HSE06's, which our tests don't cover, and a light band's mass can then be off by a factor of two or more."}}, "run_times": {"this_property": ["r²SCAN+rVV10 single point with band energies, 4 runs (4 atoms, 180 k-points): from 15 s (bands at 128 k-points) to 22 s (bands at 246 k-points) on 4 vCPUs (Intel Xeon), summing to 75 s.", "r²SCAN+rVV10 single point with band energies, 2 runs (4 atoms, 180 k-points, bands at 320 k-points): 6 to 8 s each on 16 vCPUs (Intel Xeon).", "BoltzTraP2, band interpolation and Boltzmann transport (4 atoms, 3 bands, 589 irreducible k-points): 35 s on 4 vCPUs (Intel Xeon).", "Together these used 11 vCPU-minutes."]}}